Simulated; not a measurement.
{"formula": "Ba3In4O9", "space_group": "R32", "property": "point defect", "of": {"defect": "O vacancy", "site": ["O", "9d", 0.4595, 0, 0]}, "method": {"name": "r²SCAN supercell at one k-point, searched from several starting structures in PBEsol, corrected for its size, and set against HSE06's band edges", "program": "VASP 6.6.1, with our DFT code for the band edges and the permittivity, and pydefect 0.10.1 for the correction", "known_error": "Seven anion vacancies' levels were 0.6 eV from measured ones on average; formation energies were 0.5 eV off for Schottky and Frenkel pairs, nearly all in halides, and a like calculation of neutral oxygen vacancies was 0.8 eV off."}, "notes": ["The remaining notes are on the crystal's structure and ground state.", "The gap of an oxide of Zn, Cd, In or tetravalent Sn in r²SCAN is often half the real one."], "caution": "Some of these results are doubtful; see the notes after them.", "structure": {"cell": {"a": 5.91, "c": 24.476}, "sites": [["Ba", "3a", 0, 0, 0], ["Ba", "6c", 0, 0, 0.4196], ["In", "6c", 0, 0, 0.1593], ["In", "6c", 0, 0, 0.2822], ["O", "9d", 0.4595, 0, 0], ["O", "18f", 0.0129, 0.5396, 0.4434]], "relaxed_in": "r²SCAN", "starting_structure": "a calculated one, made by putting other elements into a structure from the Materials Project or the Crystallography Open Database and relaxing it with the learned potential PET-OMat"}, "values": {"host_band_gap_eV": 3.08, "stable_charges": [2, 1, 0], "further_charges_may_be_stable": true, "transition_levels": [{"charges": "+2/+1", "above_valence_band_eV": 2.65, "below_conduction_band_eV": 0.43}, {"charges": "+1/0", "above_valence_band_eV": 2.69, "below_conduction_band_eV": 0.39}], "formation_energy_with_fermi_level_at_valence_band_top_eV": {"+2": -3.92, "+1": -1.27, "0": 1.42}, "formation_energy_with_fermi_level_in_mid_gap_eV": -0.84, "growth_for_these_energies": {"favours_the_defect": "most", "chemical_potentials_from_elements_at_0_K_eV": {"O": -3.17}, "in_equilibrium_with": ["the phases into which the crystal would decompose, in its place", "elemental In", "solid Ba₃In₂O₆ from the Materials Project", "solid BaIn₂O₄ from OQMD"]}, "opposite_growth": {"chemical_potentials_from_elements_at_0_K_eV": {"O": -1.1}, "in_equilibrium_with": ["the phases into which the crystal would decompose, in its place", "O₂ gas at 1000 K and 1 bar"], "adds_to_formation_energy_eV": 2.07}, "unpaired_electrons": {"+2": 0, "+1": 1, "0": 0}, "capture_of_a_carrier": {"charge_before": 1, "captures": "hole", "zero_phonon_line_eV": 2.65, "relaxation_energy_eV": 0.9, "mean_phonon_energy_meV": 40, "huang_rhys_factor": 22.1, "classical_barrier_to_nonradiative_capture_eV": 0.86, "emission_peak_if_radiative_eV": 1.76, "emission_width_at_300_K_eV": 0.55}}, "ground_state": {"method": "r²SCAN", "program": "our DFT code", "energy_above_hull_meV_per_atom": 18, "magnetic_order": "none"}, "notes_on_the_results": {"notes": ["The perfect crystal gains by a distortion that a defect or a carrier set off in another calculation, so it is probably unstable at 0 K, and these numbers are for the undistorted form.", "Charges from +2 to 0 were calculated, in a supercell of 64 atoms whose images lie 10.6 Å apart. There, at one mean-value k-point, away from Γ, VASP relaxed eight defect structures with PBEsol, and then, with r²SCAN, the best at each charge that the defect held. A relaxation stops, often at its first step in the second functional, once it is predicted to gain under 4 meV more in the first or 8 meV in the second, and that gain is counted. One that runs out of steps may have up to 50 meV left. The size correction (after Kumagai and Oba) uses a static permittivity taken as 21 to 32 by axis. In our DFT code's perturbation theory with r²SCAN a polar vibration is imaginary, at 25i cm⁻¹, so the crystal has no static permittivity of its own, and that vibration is taken as real and very soft.", "Aligned by the mean electrostatic potential, HSE06's valence-band top lies 0.69 eV below r²SCAN's, and its conduction-band bottom 0.15 eV above r²SCAN's, whose gap is 2.24 eV with the supercell's settings. Unless it is said below, a deep level stays put while those edges move, so its depth changes by that edge's shift.", "At a charge of +2, its 2 nearest In (at first 2.13 Å away) move about 0.05 Å outwards. At a charge of +1, with one unpaired electron and 41% of the atoms' spin on two In and two O, its 2 nearest In (at first 2.13 Å away) move about 0.05 Å inwards. At a charge of 0, its 2 nearest In (at first 2.13 Å away) move about 0.3 Å inwards.", "These energies put the crystal 18 meV per atom above its competing phases of other formulas, which is within the functional's error, so it is taken as level with them, which narrows the chemical potentials' range or fixes them.", "At a charge of +1 the defect can capture a hole from the valence-band top, which frees 2.65 eV. The atoms then move, by 3.4 amu^½ Å in mass-weighted distance, and give 0.90 eV to phonons, so the emission peaks at 1.76 eV. Of that relaxation, 0.36 eV is the correction for the cell's size, mostly for the ions' polarisation beyond it. The motion and its forces are only those within the cell. By the forces that set off that motion, the phonons' mean energy is 40 meV, and so the Huang–Rhys factor is 22. That makes the band 0.45 eV wide at half its height in the cold, and 0.55 eV at 300 K. The two states' parabolas cross 0.86 eV up, which is the classical barrier to capture without light. Any error in HSE06's gap passes into these energies. Stiff modes rule the phonons' mean energy, so the Huang–Rhys factor is a lower bound. In our tests in GaN, this method's emission peaks were 0.15 to 0.9 eV too low.", "It didn't settle on every site, so a lower one may have been missed. No run was made at a negative charge, since the search stops where PBEsol shows no level of the defect's own for more electrons, so such a state isn't ruled out.", "O₂ is taken as no richer than at 1000 K and 1 bar, and all else is at 0 K. With the Fermi level less than 1.96 eV above the valence-band top its energy is below zero, so it would form until it had pushed the Fermi level back.", "The charge +1 is stable by only 0.02 eV, which is within this method's error, so it may not be stable at all. HSE06 often makes so wide a gap too narrow, by a few tenths of an eV or, in the widest, by over 2 eV, so levels may lie further from one edge or both than is given, and one just inside the true gap may be missed. The edges' error also passes into the formation energies of charged states, and of those with a shallow or localised carrier."]}, "run_times": {"this_property": ["Our DFT code, r²SCAN single point (16 atoms, 49 k-points): 11 s on 4 vCPUs (Intel Xeon 6975P-C).", "Our DFT code, HSE06 single point with band energies (16 atoms, 49 k-points, bands at 2 k-points): 1.8 min on 16 vCPUs (AMD EPYC).", "Our DFT code, r²SCAN single point with band energies (16 atoms, 108 k-points, bands at 4 k-points): 19 s on 4 vCPUs (AMD EPYC).", "Our DFT code, r²SCAN DFPT Γ-point phonons, permittivity and Born charges with their ground state (16 atoms, 108 k-points, further k-points of its own for the field's response): 36 s on 16 vCPUs (AMD EPYC).", "pydefect, finite-size charge corrections, 9 runs: 2 to 3 s each on 4 vCPUs (AMD EPYC), summing to 22 s.", "Its runs, timed or not, include those on the perfect crystal, and any on an element, but not those behind its hull of competing phases."]}}